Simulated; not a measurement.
{"formula": "HfTeSe4", "space_group": "P2/m", "property": "one free layer's structure and bands, and the energy to peel it off the crystal", "method": {"name": "r²SCAN+rVV10, with HSE06 for the gap that is marked so", "program": "dft", "known_error": "In our tests its exfoliation energies lay within the wide scatter of measurements for three crystals and 35% under the one measurement for a fourth, the gaps of 11 monolayers were on average a fifth narrower than tunnelling spectra give on a substrate (which itself narrows them), and the ionisation energies of three dichalcogenides were within 0.15 eV of the usual values on a substrate, so that with the narrow gaps their affinities came out 0.4 to 0.6 eV too large, while wide-gap BN's ionisation energy was 1.5 eV too small. Those tests were all without HSE06."}, "notes": ["X lies along the layer's a, and Y along its b.", "The layer's other figures leave out spin–orbit coupling.", "The shortest contact between the crystal's layers is Se–Se.", "The layer was relaxed with about 14 Å of vacuum between its images, keeping its symmetry, and wasn't tested for distortions or unstable vibrations. Its cell is converged to about 0.3% by its stress, with any steps made between relaxations in fixed cells.", "The space group and the ground state are the bulk crystal's, as are the sizes of the errors in the later notes, though their warnings about the method hold for the layer too.", "The remaining notes are on the crystal's structure and ground state.", "Without spin–orbit coupling, a narrow gap in r²SCAN+rVV10 of a compound of Sb, Te, Hg or Tl can be too wide as well as too narrow.", "With spin–orbit coupling a gap in r²SCAN+rVV10 is usually too narrow, so it needn't be nearer the real one than the gap without."], "caution": "Some of these results are doubtful; see the notes after them.", "values": {"exfoliation_energy_meV_per_Å2": 17.8, "exfoliation_energy_meV_per_atom": 77, "layer_band_gap_eV": 1.23, "layer_gap_is_direct": true, "layer_valence_top_at": "Y", "layer_conduction_bottom_at": "Y", "layer_band_gap_hse06_eV": 1.5, "layer_band_gap_with_spin_orbit_eV": 1.09, "layer_ionisation_energy_eV": 5.8, "layer_electron_affinity_eV": 4.57, "layer_magnetic_order": "none", "layer_thickness_between_outermost_nuclei_Å": 3.19, "layer_strain_when_freed_percent": 0.0, "layer_spacing_in_the_crystal_Å": 6.17, "shortest_contact_between_layers_Å": 3.72}, "structure": {"free_layer": {"layer_group_in_its_standard_setting": "p2/m11", "cell": {"a": 3.836, "b": 6.791, "gamma": 90.0}, "columns": ["element", "x", "y", "height_Å"], "atoms": [["Hf", 0.0, 0.0, 0.0], ["Te", 0.5, 0.5, 0.0], ["Se", 0.0, 0.3177, -1.593], ["Se", 0.5, 0.8404, -1.54], ["Se", 0.5, 0.1596, 1.54], ["Se", 0.0, 0.6823, 1.593]], "relaxed_in": "r²SCAN+rVV10"}, "bulk_crystal": {"cell": {"a": 6.168, "b": 3.836, "c": 6.791, "beta": 90.71}, "sites": [["Hf", "1a", 0, 0, 0], ["Te", "1f", 0, 0.5, 0.5], ["Se", "2m", 0.258, 0, 0.32], ["Se", "2n", 0.2507, 0.5, 0.8436]], "relaxed_in": "r²SCAN+rVV10", "starting_structure": "a calculated one from the Materials Project"}}, "ground_state": {"method": "r²SCAN+rVV10", "program": "dft", "energy_above_hull_meV_per_atom": 31, "magnetic_order": "none"}, "notes_on_the_results": {"notes": ["Where the edges lie is less sure than the gap, since other valleys may come close.", "In HSE06, by the DFT code, at the same positions and without spin–orbit coupling, the layer's gap is 1.50 eV, direct or nearly so. The crystal's gap in HSE06 is 1.20 eV.", "In the DFT code's r²SCAN+rVV10, the layer's gap is 1.09 eV with spin–orbit coupling and 1.23 eV without."]}, "run_times": {"this_property": ["r²SCAN+rVV10 single point, 11 runs (6 atoms): from 11 s (16 k-points, cell with vacuum) to 27 s (240 k-points) on 4 vCPUs (AMD EPYC), summing to 3.2 min.", "r²SCAN+rVV10 single point (6 atoms, 240 k-points): 10 s on 16 vCPUs (AMD EPYC).", "r²SCAN+rVV10 relaxation in a fixed cell, 3 runs (6 atoms, 40 k-points, cell with vacuum): from 9 s (5 steps) to 11 s (4 steps) on 16 vCPUs (AMD EPYC), summing to 30 s.", "r²SCAN+rVV10 single point with band energies, 2 runs (6 atoms, 24 k-points, bands at 51 k-points, cell with vacuum): 10 s each on 16 vCPUs (AMD EPYC).", "r²SCAN+rVV10 single point with band energies, 2 runs (6 atoms, 24 k-points, bands at 12 k-points, cell with vacuum): 12 to 13 s each on 4 vCPUs (AMD EPYC).", "HSE06 single point with band energies (6 atoms, 32 k-points, bands at 3 k-points, cell with vacuum): 21 s on 32 vCPUs (AMD EPYC).", "HSE06 single point with band energies (6 atoms, 96 k-points, bands at 6 k-points): 22 s on 16 vCPUs (AMD EPYC).", "r²SCAN+rVV10+SOC single point with band energies, 2 runs (6 atoms, 16 k-points, cell with vacuum): 6 s (with a search for the band edges over many further k-points) and 10 s (bands at 10 k-points) on 16 vCPUs (AMD EPYC).", "Together these used 52 vCPU-minutes."]}}